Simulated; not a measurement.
{"formula": "C13H14BrN3O2", "space_group": "P-1", "property": "spin–orbit splittings at the band edges", "method": {"name": "r²SCAN with spin–orbit coupling", "program": "dft", "known_error": "In our tests on 11 semiconductors with no atom heavier than tellurium, r²SCAN's split-off energies were typically 5% under the measured ones (in Carrier and Wei, arXiv:cond-mat/0403409), while its gaps are usually too narrow, and its spin splittings have had only one test against measurement (Sakano et al., arXiv:1205.3005)."}, "notes": ["The bands, and so the gap, were made self-consistent with spin–orbit coupling, with no atom moved.", "The crystal has an inversion, which with time reversal keeps every level twofold, so no band's spins are split.", "Coordinates of k are in the reciprocal axes of the conventional cell.", "The remaining notes are on the crystal's structure and ground state.", "In a crystal of molecules, the gap in r²SCAN+rVV10 was typically 35 to 45% narrower than by G₀W₀ in our tests."], "structure": {"cell": {"a": 6.85, "b": 7.404, "c": 13.107, "alpha": 90.26, "beta": 91.69, "gamma": 104.47}, "sites": [["C", "2i", 0.0028, 0.142, 0.2828], ["C", "2i", 0.0527, 0.7513, 0.6417], ["C", "2i", 0.0602, 0.0526, 0.7142], ["C", "2i", 0.0498, 0.3068, 0.1049], ["C", "2i", 0.1464, 0.6514, 0.8644], ["C", "2i", 0.1396, 0.0024, 0.148], ["C", "2i", 0.1339, 0.1962, 0.1915], ["C", "2i", 0.1705, 0.845, 0.5644], ["C", "2i", 0.1802, 0.1453, 0.6381], ["C", "2i", 0.2345, 0.0377, 0.5614], ["C", "2i", 0.2207, 0.4831, 0.0902], ["C", "2i", 0.3458, 0.503, 0.1888], ["C", "2i", 0.4322, 0.2827, 0.3104], ["H", "2i", 0.0093, 0.6006, 0.643], ["H", "2i", 0.0139, 0.2721, 0.8096], ["H", "2i", 0.0208, 0.2205, 0.0357], ["H", "2i", 0.1644, 0.6055, 0.0743], ["H", "2i", 0.2279, 0.2963, 0.6367], ["H", "2i", 0.3099, 0.8827, 0.9402], ["H", "2i", 0.2781, 0.5699, 0.2491], ["H", "2i", 0.3258, 0.1048, 0.4999], ["H", "2i", 0.3111, 0.4608, 0.0264], ["H", "2i", 0.3621, 0.3351, 0.3749], ["H", "2i", 0.4232, 0.1346, 0.322], ["H", "2i", 0.4512, 0.7615, 0.8687], ["H", "2i", 0.4088, 0.6431, 0.6902], ["H", "2i", 0.5024, 0.5816, 0.1814], ["O", "2i", 0.1478, 0.5073, 0.8158], ["O", "2i", 0.2349, 0.9776, 0.074], ["N", "2i", 0.0191, 0.8694, 0.2045], ["N", "2i", 0.3143, 0.7807, 0.8894], ["N", "2i", 0.3402, 0.3093, 0.2123], ["Br", "2i", 0.2496, 0.7017, 0.4592]], "relaxed_in": "r²SCAN+rVV10", "starting_structure": "a measured one from the Crystallography Open Database"}, "values": {"r²SCAN_gap_without_the_coupling_eV": 3.43, "r²SCAN_gap_with_the_coupling_eV": 3.42, "valence_top_at": "zone-boundary point k = (0, 0, 0.5)", "conduction_bottom_at": "zone-boundary point k = (0.5, 0, 0)", "valence_spin_splitting_meV": 0, "valence_spin_splitting_coefficient_α_eV_Å": 0, "conduction_spin_splitting_meV": 0, "conduction_spin_splitting_coefficient_α_eV_Å": 0}, "ground_state": {"method": "r²SCAN+rVV10", "program": "dft", "energy_above_hull_meV_per_atom": 212, "magnetic_order": "none"}, "notes_on_the_results": {"notes": ["Without the coupling, neither edge is a threefold level that lies clear of the other bands, so no split-off energy is given."]}, "run_times": {"this_property": ["r²SCAN single point, 2 runs (66 atoms): 15 s (18 k-points) and 45 s (72 k-points) on 16 vCPUs (Intel Xeon).", "r²SCAN single point with band energies, 2 runs (66 atoms, 18 k-points): 30 s (bands at 44 k-points) and 39 s (bands at 73 k-points) on 16 vCPUs (Intel Xeon).", "r²SCAN+SOC single point with band energies (66 atoms, 18 k-points, with a search for the band edges over many further k-points): 47 s on 16 vCPUs (Intel Xeon).", "Together these used 47 vCPU-minutes."]}}